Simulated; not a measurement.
{"formula": "Ni12AlAs3", "space_group": "P4/mmm", "property": "orbital make-up of the electronic states", "method": {"name": "r²SCAN, with Löwdin's projections of the states", "program": "our DFT code", "known_error": "In our tests on 61 crystals, our DFT code and VASP agreed within 0.05 eV on a centre and 1 point on a share nine times in ten, but another choice of orbitals often changes a share by 10 to 60% of itself, and typically moves a centre by 0.1 eV, or by 0.3 for an early metal's d and 0.7 for a metal's p."}, "notes": ["Our DFT code projects the states on free atoms' orbitals, made orthogonal by Löwdin's method, and our own script averages over energy, so counts and shares are approximate.", "A shell's centre is the mean energy of the middle 80% of its filled states, over all its element's atoms, and its marks are the means around their 10% and 90% points. Its count includes its share of the bonds, so a formally empty shell has one too.", "Energies are from the Fermi level, and states are counted down to −12 eV, or −17 for Al 3p, As 4s and As 4p. A shell may have gaps between its marks, so its centre is a mean and needn't be a level. Weight in a distant band can pull a mark far out, and the centre too.", "Densities of states are of both spins, and are converged to about 5%, except beside narrow peaks and in dips. Those at the Fermi level are averaged over about 0.1 eV, so beside a steep edge they take in its tail.", "The rest of the states lies in shells that aren't named, such as most elements' outer s, or in no orbital, as between the atoms. Most metals' empty p shells aren't projected on, so their neighbours' counts and shares take in part of that weight."], "values": {"filled_shells": {"Ni 3d": {"electrons_per_atom": 8.9, "centre_eV": -2.14, "lower_mark_eV": -4.1, "upper_mark_eV": -0.8}, "Al 3p": {"electrons_per_atom": 2.4, "centre_eV": -4.43, "lower_mark_eV": -7.6, "upper_mark_eV": -2.0}, "As 4s": {"electrons_per_atom": 1.7, "centre_eV": -12.84, "lower_mark_eV": -14.2, "upper_mark_eV": -5.3}, "As 4p": {"electrons_per_atom": 3.7, "centre_eV": -5.98, "lower_mark_eV": -8.0, "upper_mark_eV": -3.1}}, "states_at_the_fermi_level_per_eV_per_atom": 0.61, "mean_states_per_eV_per_atom_in_ranges_from_the_fermi_level": {"−1.5 to 0 eV": 1.72, "−0.3 to 0 eV": 0.65, "0 to 0.3 eV": 0.87, "0 to 1.5 eV": 0.52}, "shares_at_the_fermi_level_percent": {"Ni 3d": 81, "As 4p": 13, "Al 3p": 1, "As 4s": 1, "the rest": 3}, "states_at_the_fermi_level_per_eV_per_atom_of_its_element": {"Ni 3d": 0.66, "Al 3p": 0.1, "As 4s": 0.034, "As 4p": 0.43}}, "structure": {"cell": {"a": 3.541, "c": 14.188}, "sites": [["Ni", "1a", 0, 0, 0], ["Ni", "1b", 0, 0, 0.5], ["Ni", "2g", 0, 0, 0.2519], ["Ni", "4i", 0, 0.5, 0.1253], ["Ni", "4i", 0, 0.5, 0.3751], ["Al", "1c", 0.5, 0.5, 0], ["As", "1d", 0.5, 0.5, 0.5], ["As", "2h", 0.5, 0.5, 0.2456]], "relaxed_in": "r²SCAN", "starting_structure": "a calculated one from the Alexandria database"}, "ground_state": {"method": "r²SCAN", "program": "our DFT code", "energy_above_hull_meV_per_atom": 51, "magnetic_order": "none"}, "notes_on_the_results": {"notes": ["Within 1.5 eV of the Fermi level the density of states, per eV and atom and averaged over about 0.1 eV, is highest (3.75) at −1.35 eV. It stays above half of that from −1.78 to −0.98 eV, which reaches beyond those 1.5 eV. Within 1.5 eV of the Fermi level it is lowest (0.23) at the upper end of that range."]}, "run_times": {"this_property": ["Our DFT code, r²SCAN single point with density of states (16 atoms, 300 k-points, 1,805-point k-mesh for the density of states): 23 s on 16 vCPUs (AMD EPYC)."]}}